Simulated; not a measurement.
{"formula": "K3Sr2UO6", "space_group": "C2/m", "property": "refractive index and optical absorption", "method": {"name": "r²SCAN+U by independent particles, moved to HSE06's gap, without excitons, local fields, phonons or spin–orbit coupling", "program": "dft", "known_error": "We have no test on magnets, and in our tests on 54 other crystals with direct gaps over 1.2 eV, it missed the refractive index measured below the gap by 3% on average."}, "notes": ["In a magnet one shift for all transitions is crude, and those within an ion's own shell, which colour many such crystals, are missing. With uranium, spin–orbit coupling could lower the edge by anything from almost nothing to about 1.2 eV, and no value from this spectrum is corrected for that. If p, d or f levels of uranium form a band edge, spin–orbit coupling mixes them, which can brighten a weak or forbidden transition, though not one that parity forbids, and can shrink the spread between polarisations. r²SCAN+U misplaces the f levels of uranium, so the transitions from or to them are unreliable.", "Spin–orbit coupling, which is left out, splits a partly filled f shell, and may change the gap and this spectrum markedly.", "The onsets share the error of HSE06's gap. We have no test on such magnets, and in our tests on four magnetic dioxides of actinides HSE06 missed the measured gap by 0.3 eV on average.", "Coordinates of k are in the reciprocal axes of the conventional cell.", "The remaining notes are on the crystal's structure and ground state.", "The ground state's moments on uranium are the spins alone, without the orbital moments that spin–orbit coupling brings. The real moments on uranium, and their order, may be quite different, or they may vanish.", "In our tests on UO₂, CeO₂ and CeF₃, the gap in r²SCAN+U was about 1 to 3 eV too narrow (against the measured gaps in Chen and Kaltsoyannis, J. Phys. Chem. C 126, 11426, 2022; Lukens et al., Chemical Science, 2023; and Itoh et al., Journal of Luminescence, 2009).", "With spin–orbit coupling a gap in r²SCAN+U is usually too narrow, so it needn't be nearer the real one than the gap without.", "r²SCAN+U can choose the wrong magnetic order, or give one to a crystal that really has none."], "caution": "Some of these results are doubtful; see the notes after them.", "values": {"refractive_index_at_long_wavelengths": 1.78, "electronic_permittivity": 3.18, "refractive_index_at_589_nm": 1.81, "refractive_index_at_589_nm_by_polarisation": {"perpendicular to the ab plane": 1.78, "along b": 1.83, "along a": 1.83}, "birefringence_at_long_wavelengths": 0.047, "birefringence_at_589_nm": 0.051, "abbe_number": 39, "onset_of_direct_absorption_at_1_per_μm_eV": 4.2, "onset_above_band_gap_eV": 0.24, "onset_of_direct_absorption_at_10_per_μm_eV": 5.8, "direct_absorption_at_589_nm_per_μm": 0, "efficiency_of_an_ideal_solar_cell_0.5_μm_thick_by_direct_absorption_percent": 0.0}, "structure": {"cell": {"a": 6.284, "b": 10.876, "c": 6.536, "beta": 108.84}, "sites": [["K", "2a", 0, 0, 0], ["K", "4g", 0, 0.3328, 0], ["Sr", "4h", 0, 0.1667, 0.5], ["U", "2d", 0, 0.5, 0.5], ["O", "4i", 0.2735, 0, 0.6921], ["O", "8j", 0.2107, 0.3541, 0.6942]], "relaxed_in": "r²SCAN+U (U = 1 eV on uranium)", "starting_structure": "a calculated one from the Alexandria database"}, "ground_state": {"method": "r²SCAN+U", "program": "dft", "energy_above_hull_meV_per_atom": 0, "magnetic_order": "ferromagnetic", "kind_of_order_is_decided_in_this_method": false}, "notes_on_the_results": {"notes": ["Every transition is moved up by 1.25 eV, which makes the least direct gap 3.97 eV, as in HSE06. That is also its band gap, to within 0.02 eV.", "The transition across r²SCAN+U's least direct gap, at a point near k = (0.13, 0.58, −0.12), is forbidden or nearly so: its Kane energy 2|p|²/m is under 0.01 eV. No transition at that point up to 3.0 eV higher has a mean Kane energy of 1 eV.", "Some polarisation reaches 1 per μm at 4.18 eV, but from 4.30 to 5.59 eV none does, and only at 5.61 eV do they all. The first polarisation lies at 5° from a and the last at 49° from c, 65° apart. In between, the strongest absorption falls back to 0.00 per μm, at 4.58 eV.", "Up to 11 eV, the mean ε₂, smoothed by 0.1 eV, has peaks of 2.8 at 6.2 eV and 4.3 at 7.9 eV.", "A weaker band lies below the main absorption, and the onset at 1 per μm may be either's.", "The remaining notes are on the crystal's structure and ground state.", "The magnetic order is undecided, since the lowest states are too close to rank with confidence.", "The gap depends on the order: in r²SCAN+U and on the same k-points, another state, with opposed spins and no net moment, has a gap that is 0.09 eV wider."]}, "run_times": {"this_property": ["HSE06 single point with band energies, 2 runs (12 atoms, 36 k-points, bands at 5 k-points, spin-polarised): 1.7 min each on 16 vCPUs (AMD EPYC).", "PBEsol+U single point, 2 runs (12 atoms, 18 k-points, spin-polarised): 11 to 13 s each on 4 vCPUs (Intel Xeon).", "PBEsol+U search for the lowest filling of the orbitals (12 atoms, 18 k-points, spin-polarised, light settings): 75 s on 4 vCPUs (Intel Xeon).", "r²SCAN+U single point with independent-particle optics, 2 runs (12 atoms, 192 k-points, spin-polarised): 27 s (1 k-point for the optics, 44 empty bands) and 7.4 min (65 empty bands, k·p interpolation between the k-points) on 16 vCPUs.", "Together these used 3.1 vCPU-hours."]}}